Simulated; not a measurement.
{"formula": "K2SiO3", "space_group": "P2_1/c", "property": "relaxed structure and ground state", "method": {"name": "PBEsol", "program": "VASP 6.6.1", "in_general": "The crystal is relaxed with density functional theory in VASP, a plane-wave PAW code, using PBEsol, a GGA functional, with spin. DFT starts from a learned potential's guess (PET-MAD or PET-OMat) where that lies near the starting structure, and from the starting structure too where the guess goes far. A few collinear magnetic orders are tried wherever a moment survives, and the relaxation keeps the starting symmetry unless such an order lowers it. All this is at 0 K, for perfectly ordered crystals, without zero-point energy, spin–orbit coupling, a Hubbard U or long-range dispersion forces. VASP gives the energies, forces and stresses, and our own optimiser moves the atoms and the cell, with the stress corrected for the finite cutoff."}, "values": {"volume_Å3_per_atom": 16.62, "density_g_per_cm3": 2.57, "formation_energy_eV_per_atom": -2.384, "band_gap_eV": 3.95, "least_direct_gap_eV": 3.95, "magnetic_order": "none"}, "structure": {"cell": {"a": 6.244, "b": 12.793, "c": 15.675, "beta": 107.12}, "sites": [["K", "4e", 0.0196, 0.112, 0.4184], ["K", "4e", 0.1097, 0.1197, 0.8607], ["K", "4e", 0.1119, 0.6976, 0.2999], ["K", "4e", 0.2712, 0.5839, 0.5277], ["K", "4e", 0.3462, 0.5047, 0.7803], ["K", "4e", 0.4251, 0.643, 0.9974], ["Si", "4e", 0.1721, 0.1198, 0.6358], ["Si", "4e", 0.2728, 0.1497, 0.1021], ["Si", "4e", 0.4695, 0.2448, 0.2871], ["O", "4e", 0.0657, 0.5859, 0.8521], ["O", "4e", 0.0996, 0.0614, 0.1155], ["O", "4e", 0.1307, 0.2364, 0.5832], ["O", "4e", 0.2749, 0.7329, 0.6553], ["O", "4e", 0.2861, 0.0408, 0.5815], ["O", "4e", 0.3037, 0.1939, 0.3378], ["O", "4e", 0.3513, 0.1434, 0.7379], ["O", "4e", 0.3916, 0.1277, 0.0261], ["O", "4e", 0.474, 0.1687, 0.1997]], "relaxed_in": "PBEsol", "starting_structure": "a measured one from the Crystallography Open Database", "before_relaxation": {"space_group": "P2_1/c", "cell": {"a": 6.27, "b": 12.808, "c": 15.788, "beta": 107.47}, "sites": [["K", "4e", 0.0203, 0.1136, 0.4194], ["K", "4e", 0.1092, 0.1185, 0.8619], ["K", "4e", 0.1189, 0.6938, 0.3005], ["K", "4e", 0.2738, 0.5856, 0.5283], ["K", "4e", 0.3442, 0.5062, 0.7802], ["K", "4e", 0.4253, 0.645, 0.9961], ["Si", "4e", 0.1718, 0.1206, 0.6372], ["Si", "4e", 0.2729, 0.1506, 0.1034], ["Si", "4e", 0.467, 0.245, 0.2875], ["O", "4e", 0.0604, 0.5869, 0.8501], ["O", "4e", 0.1018, 0.0627, 0.1131], ["O", "4e", 0.1327, 0.2363, 0.5846], ["O", "4e", 0.28, 0.7324, 0.655], ["O", "4e", 0.2825, 0.0426, 0.5838], ["O", "4e", 0.3049, 0.1966, 0.3375], ["O", "4e", 0.3492, 0.1441, 0.7373], ["O", "4e", 0.3991, 0.1306, 0.0325], ["O", "4e", 0.4681, 0.1689, 0.2026]]}}, "measured": ["Measured at an unlisted temperature: a = 6.270 Å, b = 12.808 Å, c = 15.788 Å and β = 107.47° (Revue de Chimie Minerale 18, 593, 1981; COD 1530995). The relaxed volume is 1.1% smaller. In the measured cell, the relaxed fractional coordinates put every atom within 0.11 Å of its measured place."], "notes_on_the_results": {"notes": ["Relaxed K₂SiO₃: space group P2_1/c, 72 atoms in the primitive cell, 16.62 Å³ per atom, 2.57 g/cm³", "Neighbours: K1 has 6 O at 2.68 to 2.94 Å. K2 has 6 O (5 at 2.67 to 2.79 and 1 at 3.22 Å). K3 has 6 O at 2.61 to 2.93 Å [1 more O at 3.44 Å]. K4 has 5 O at 2.55 to 2.81 Å [1 more O at 3.47 Å]. K5 has 6 O at 2.56 to 2.78 Å [1 more O at 3.47 Å]. K6 has 6 O at 2.72 to 3.30 Å [2 more O at 3.53 to 3.57 Å]. Si1, Si2 and Si3 have 4 O at 1.60 to 1.69 Å [SiO₄ tetrahedron, angles 103 to 118°]. O1 and O5 have 1 Si at 1.61 to 1.62 Å and 5 K at 2.56 to 3.22 Å. O2 and O6 have 1 Si at 1.62 Å and 5 K at 2.68 to 2.85 Å. O3, O7 and O9 have 2 Si at 1.69 Å (129 to 133° apart) and 2 K at 2.61 to 2.94 Å. O4 has 1 Si at 1.61 Å and 5 K (4 at 2.72 to 2.89 and 1 at 3.30 Å). O8 has 1 Si at 1.60 Å and 4 K (3 at 2.55 to 2.81 and 1 at 3.21 Å). The shortest Si–Si distance is 3.05 Å, K–Si 3.21 Å and K–K 3.35 Å.", "Formation energy: −2.384 eV per atom, from bcc K (space group Im-3m), Si (space group Fd-3m) and O₂ molecules.", "Magnetism: no moments survive from a start with parallel spins.", "Band gap (PBEsol): 3.95 eV, direct, at Γ. The valence bands are as high at the zone-boundary point k = (0, 0.5, 0.5), to within 0.01 eV. Here k is in the reciprocal axes of the conventional cell."]}, "run_times": {"this_calculation": ["The learned potential PET-MAD, first guess at the structure, which DFT may not use (72 atoms): 20 s on 4 vCPUs (AMD EPYC).", "VASP, PBEsol single point, 2 runs (72 atoms): 7.0 min (4 k-points, spin-polarised, light settings) and 13 min (20 k-points) on 32 vCPUs (AMD EPYC).", "The learned potential PET-OMat, finite-difference Hessian to precondition DFT's relaxation (72 atoms): 30 s on 4 vCPUs (AMD EPYC).", "VASP, PBEsol relaxation (72 atoms, 4 k-points, 6 steps): 26 min on 32 vCPUs (AMD EPYC).", "VASP, PBEsol single point with band energies (72 atoms, 8 k-points, bands at 56 k-points): 43 min on 32 vCPUs (AMD EPYC).", "Together these used 48 vCPU-hours."]}}